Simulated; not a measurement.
{"formula": "Ca2Co2Ge2C", "space_group": "C2/m", "property": "magnetic moments under pressure", "method": {"name": "r²SCAN, from cells of slightly less and more volume with the shape and atoms relaxed, at 0 K", "program": "dft", "known_error": "In our tests of r²SCAN on three strongly magnetic metals, the net moment's fall with pressure was within 12% of the measured one in two of them, but three times too small in YFe₂, and in 29 crystals whose d ln m/d ln V was 1 or more, another meta-GGA found no magnetic order in half, and typically differed by a factor of two in the rest."}, "notes": ["The remaining notes are on the crystal's structure and ground state.", "r²SCAN puts the magnetic metals Cr, Fe and Co too low in energy beside many of their compounds, so one that has been made can seem unstable, most of all where that element is among its competing phases.", "r²SCAN can give a metal moments that are too large, or that the real one lacks, and can choose the wrong order."], "structure": {"cell": {"a": 10.798, "b": 4.028, "c": 6.963, "beta": 130.09}, "sites": [["Ca", "4i", 0.4401, 0, 0.7052], ["Co", "4i", 0.191, 0, 0.0875], ["Ge", "4i", 0.1655, 0, 0.7237], ["C", "2a", 0, 0, 0]], "relaxed_in": "r²SCAN", "starting_structure": "a calculated one from the Alexandria database"}, "values": {"log_moment_slope_with_log_volume": 2.84, "hydrostatic_bulk_modulus_GPa": 80.3}, "ground_state": {"method": "r²SCAN", "program": "dft", "energy_above_hull_meV_per_atom": 39, "magnetic_order": "antiferromagnetic"}, "notes_on_the_results": {"notes": ["With 2% less and more volume (steps of 0.02 in ln V), and the shape and atoms relaxed, in the same magnetic order, the pressure changes by +1.69 and −1.52 GPa, which is a bulk modulus of 80.3 GPa. Each 1% of volume changes a by 0.35%, b by 0.26% and c by 0.32%, and the angles too.", "The integral of the spin density's size, which is 0.24 μB per atom, changes by −6.08% when squeezed and by +5.29% when stretched, so d ln m/d ln V is 2.84."]}, "run_times": {"this_property": ["r²SCAN relaxation in a fixed cell, 9 runs (14 atoms, 360 k-points, spin-polarised): from 21 s (2 steps) to 2.1 min (4 steps) on 16 vCPUs, summing to 8.4 min."]}}